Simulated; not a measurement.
{"formula": "Al2SiO4(OH)2", "space_group": "Pnma", "property": "relaxed structure and ground state", "method": {"name": "RPBE", "program": "dft", "in_general": "The crystal is relaxed with density functional theory in a plane-wave PAW code, using RPBE, a GGA functional, with spin. DFT starts from a learned potential's guess (PET-MAD or PET-OMat) where that lies near the starting structure, and from the starting structure too where the guess goes far. A few collinear magnetic orders are tried wherever a moment survives, and the relaxation keeps the starting symmetry unless such an order lowers it. All this is at 0 K, for perfectly ordered crystals, without zero-point energy, spin–orbit coupling, a Hubbard U or long-range dispersion forces.", "caveats": ["The real crystal has each H in one of two places at random. This is an ordered model of it."]}, "values": {"volume_Å3_per_atom": 8.63, "density_g_per_cm3": 3.15, "formation_energy_eV_per_atom": -2.185, "band_gap_eV": 5.09, "least_direct_gap_eV": 5.09, "magnetic_order": "none"}, "structure": {"cell": {"a": 9.114, "b": 8.737, "c": 4.77}, "sites": [["Al", "8d", 0.1309, 0.0809, 0.0954], ["H", "8d", 0.2217, 0.133, 0.5471], ["Si", "4c", 0.4402, 0.25, 0.8946], ["O", "4c", 0.0321, 0.25, 0.302], ["O", "4c", 0.2563, 0.25, 0.9343], ["O", "8d", 0.0081, 0.5966, 0.208], ["O", "8d", 0.2487, 0.5601, 0.9054]], "relaxed_in": "RPBE", "starting_structure": "a calculated one from the Open Quantum Materials Database", "before_relaxation": {"space_group": "Pnma", "cell": {"a": 8.948, "b": 8.479, "c": 4.662}, "sites": [["Al", "8d", 0.1298, 0.0802, 0.0974], ["H", "8d", 0.2211, 0.1383, 0.5615], ["Si", "4c", 0.4392, 0.25, 0.9004], ["O", "4c", 0.0276, 0.25, 0.2897], ["O", "4c", 0.2531, 0.25, 0.9283], ["O", "8d", 0.0061, 0.5933, 0.2162], ["O", "8d", 0.2482, 0.5652, 0.9115]]}}, "notes_on_the_results": {"notes": ["Relaxed Al₂SiO₄(OH)₂: space group Pnma, 44 atoms in the primitive cell, 8.63 Å³ per atom, 3.15 g/cm³", "Neighbours: Al has 6 O at 1.85 to 2.02 Å [AlO₆ octahedron, angles 84 to 101°]. H has 1 O at 0.97 Å, and faces 1 O at 2.13 Å (O–H···O 151°). Si has 4 O (1 at 1.67, 2 at 1.68 and 1 at 1.69 Å) [SiO₄ tetrahedron, angles 106 to 114°]. O1, O2 and O3 have 1 Si at 1.67 to 1.69 Å and 2 Al at 1.93 to 2.02 Å. O4 has 1 H at 0.97 Å and 2 Al at 1.85 and 1.87 Å (Al–O–Al 143°). The shortest Al–Al distance is 2.92 Å and Al–Si 3.27 Å.", "Formation energy: −2.185 eV per atom, from fcc Al (space group Fm-3m), H₂ molecules, Si (space group Fd-3m) and O₂ molecules.", "Magnetism: no moments survive from a start with parallel spins.", "Band gap (RPBE): 5.09 eV, direct, at Γ. The valence bands are as high at the zone-boundary point k = (0, 0, 0.5), to within 0.01 eV. Here k is in the reciprocal axes of the conventional cell."]}, "run_times": {"this_calculation": ["The learned potential PET-MAD, first guess at the structure, which DFT may not use (44 atoms): 22 s on 4 vCPUs (AMD EPYC).", "RPBE single point (44 atoms, 24 k-points, spin-polarised): 11 s on 4 vCPUs (AMD EPYC).", "RPBE single point (44 atoms, 108 k-points): 12 s on 16 vCPUs (Intel Xeon).", "RPBE relaxation (44 atoms, 24 k-points, 7 steps): 12 s on 16 vCPUs (AMD EPYC).", "RPBE single point with band energies, 2 runs (44 atoms, 24 k-points): 7 s (bands at 24 k-points) and 10 s (bands at 52 k-points) on 16 vCPUs (AMD EPYC).", "Together these used 13 vCPU-minutes."]}}